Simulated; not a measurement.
{"formula": "Mg2RhBi5", "space_group": "Cmcm", "property": "electric field gradients and quadrupole couplings", "method": {"name": "r²SCAN+rVV10", "program": "dft", "known_error": "In our tests on 74 crystals, 83 quadrupole couplings of various elements lay typically 10% from the measured ones, and within 25% four times in five, though small ones can be far off."}, "notes": ["The gradients are for atoms at rest. Vzz is the tensor's principal value of largest size. A coupling is the size of eQVzz/h, for the isotope's tabulated quadrupole moment Q (Stone, IAEA, INDC(NDS)-0833, 2021, and for Bi arXiv:2503.19488). A site's number counts its element's sites in the structure's order. The gradients are calculated with harder PAW data than usual, which can change the gradients at elements other than Bi by about a tenth.", "Spin–orbit coupling is left out, which can move the gradients at and beside Bi. In our tests it moved some heavy elements' by next to nothing, and Bi's in Bi₂Se₃ by over half."], "caution": "Some of these results are doubtful; see the notes after them.", "structure": {"cell": {"a": 4.255, "b": 9.234, "c": 22.318}, "sites": [["Mg", "8f", 0, 0.2332, 0.1779], ["Rh", "4c", 0, 0.819, 0.25], ["Bi", "4c", 0, 0.5257, 0.25], ["Bi", "8f", 0, 0.0687, 0.6303], ["Bi", "8f", 0, 0.3373, 0.5346]], "relaxed_in": "r²SCAN+rVV10", "starting_structure": "a calculated one from the Alexandria database"}, "values": {"sites": {"Mg": {"Vzz_1e21_V_per_m2": -1.08, "asymmetry": 0.71, "isotope": "25Mg", "quadrupole_coupling_size_MHz": 5.22, "highest_NQR_line_MHz": 1.45}, "Rh": {"Vzz_1e21_V_per_m2": 0.91, "asymmetry": 0.38}, "Bi1": {"Vzz_1e21_V_per_m2": 47.0, "asymmetry": 0.81, "Vzz_axis": "along c", "isotope": "209Bi", "quadrupole_coupling_size_MHz": 479, "highest_NQR_line_MHz": 75.4}, "Bi2": {"Vzz_1e21_V_per_m2": 30.9, "asymmetry": 0.79, "Vzz_axis": "at 33° to its shortest bond (to Rh)", "isotope": "209Bi", "quadrupole_coupling_size_MHz": 316, "highest_NQR_line_MHz": 49.8}, "Bi3": {"Vzz_1e21_V_per_m2": 14.5, "asymmetry": 0.79, "Vzz_axis": "towards a neighbouring Bi", "isotope": "209Bi", "quadrupole_coupling_size_MHz": 147, "highest_NQR_line_MHz": 23.3}}}, "ground_state": {"method": "r²SCAN+rVV10", "program": "dft", "energy_above_hull_meV_per_atom": 104, "magnetic_order": "none"}, "notes_on_the_results": {"notes": ["By Löwdin's projections, Bi1's p orbital along the axis of Vzz holds 1.05 electrons, and the two across it 1.24 each on average; Bi2's p orbital along the axis of Vzz holds 1.08 electrons, and the two across it 1.31 each on average; Bi3's p orbital along the axis of Vzz holds 1.02 electrons, and the two across it 1.04 each on average. These counts move charge from anions to cations, so they compare only between sites with like neighbours, and to about 0.03 electron. In our tests such counts followed large changes of a gradient, but not always those of about 10%.", "At Mg and Rh, a coarser mesh of k-points may change the gradient by up to a quarter, or by 0.04 × 10²¹ V/m² where it is small.", "Where the asymmetry is near 1, Vzz's sign and axis say little."]}, "run_times": {"this_property": ["r²SCAN+rVV10 single point with electric field gradients, 2 runs (16 atoms, 800 eV cutoff): 47 s (288 k-points) and 2.6 min (576 k-points) on 16 vCPUs.", "r²SCAN+rVV10 single point (16 atoms, 288 k-points): 52 s on 16 vCPUs (Intel Xeon).", "Together these used 69 vCPU-minutes."]}}